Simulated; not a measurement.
{"formula": "NH4RbBr2", "space_group": "I4_1/amd", "property": "spin–orbit splittings at the band edges", "method": {"name": "r²SCAN with spin–orbit coupling", "program": "dft", "known_error": "In our tests on 11 semiconductors with no atom heavier than tellurium, r²SCAN's split-off energies were typically 5% under the measured ones (in Carrier and Wei, arXiv:cond-mat/0403409), while its gaps are usually too narrow, and its spin splittings have had only one test against measurement (Sakano et al., arXiv:1205.3005)."}, "notes": ["The bands, and so the gap, were made self-consistent with spin–orbit coupling, with no atom moved.", "The crystal has an inversion, which with time reversal keeps every level twofold, so no band's spins are split.", "The remaining notes are on the crystal's structure and ground state.", "The gap in r²SCAN is typically 20 to 30% too narrow, by our tests."], "structure": {"origin_choice": 2, "cell": {"a": 6.838, "c": 13.892}, "sites": [["Rb", "4a", 0, 0.75, 0.125], ["N", "4b", 0, 0.25, 0.375], ["H", "16h", 0, 0.1267, 0.4168], ["Br", "8e", 0, 0.25, 0.1309]], "relaxed_in": "r²SCAN", "starting_structure": "a calculated one from the Alexandria database"}, "values": {"r²SCAN_gap_without_the_coupling_eV": 4.65, "r²SCAN_gap_with_the_coupling_eV": 4.49, "valence_top_at": "Γ", "conduction_bottom_at": "Γ", "valence_spin_splitting_meV": 0, "valence_spin_splitting_coefficient_α_eV_Å": 0, "conduction_spin_splitting_meV": 0, "conduction_spin_splitting_coefficient_α_eV_Å": 0}, "ground_state": {"method": "r²SCAN", "program": "dft", "energy_above_hull_meV_per_atom": 24, "magnetic_order": "none"}, "notes_on_the_results": {"notes": ["Without the coupling, the valence edge at Γ has three levels within 2.1 meV. With it, the second pair of levels there lies under 1 meV lower than the first, and the third 157 meV lower. The closest fit to one threefold level has a split-off energy of 157 meV. That doesn't count as a value, since without the coupling another level lies only 146 meV beyond them, and may be among those pairs.", "Without the coupling, the conduction edge isn't a threefold level that lies clear of the other bands, so it gets no split-off energy."]}, "run_times": {"this_property": ["r²SCAN+SOC single point with band energies (16 atoms, 32 k-points, with a search for the band edges over many further k-points): 7 s on 16 vCPUs (AMD EPYC)."]}}